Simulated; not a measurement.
{"formula": "La4Ge3", "space_group": "I-43d", "property": "surface energy and work function", "of": {"face": "(1 0 0)", "terminations": ["Ge, with 2 La at 0.56 Å beneath it as cut", "2 La, with 2 Ge at 0.62 Å beneath it as cut"]}, "method": {"name": "r²SCAN on a slab", "program": "dft", "known_error": "In our r²SCAN tests, work functions were 0.2 eV too low on average and up to 0.7 (37 faces of 16 crystals), and five elements' mean surface energies within 21% of measurement; compounds' are untested."}, "notes": ["The surface stress is rough: in our test on one face of a metal, it went from 0.8 to 1.9 N/m with the mesh and the thickness.", "The cut breaks 18.1 La–Ge (3.08 to 3.44 Å) and 4.5 La–La (3.68 Å) bonds per nm², for the two new faces together.", "The slab's two sides differ, so its energy and stress are their means, and any pair of numbers is in the order of the terminations.", "The slab is bare and stoichiometric. A learned potential (PET-OMat) chose its cut and starting positions, from which r²SCAN relaxed it, with its middle held. A reconstruction may have been missed, and no other thickness was tried."], "caution": "The crystal's structure or ground state is in some doubt; see the notes after the results.", "structure": {"cell": {"a": 9.397}, "sites": [["La", "16c", 0.0656, 0.0656, 0.0656], ["Ge", "12a", 0.375, 0, 0.25]], "relaxed_in": "r²SCAN", "starting_structure": "a calculated one from the Open Quantum Materials Database", "slab": {"atoms": 42, "thickness_A": 14.1, "surface_cell": {"a": 9.4, "b": 9.4, "gamma": 90.0}}}, "values": {"mean_surface_energy_J_per_m2": 1.04, "work_function_eV": [3.63, 2.68], "mean_tensile_surface_stress_averaged_over_directions_N_per_m": 0.6, "outer_atoms_move_out_from_slab_middle_A": [{"Ge": -0.38}, {"La": -0.16}]}, "ground_state": {"method": "r²SCAN", "program": "dft", "energy_above_hull_meV_per_atom": 0, "magnetic_order": "none"}, "notes_on_the_results": {"notes": ["Another cut of this face gives 1.01 J/m².", "The remaining notes are on the crystal's structure and ground state.", "The ground state's bands, in r²SCAN, touch or overlap only slightly, and that functional can close a real gap."]}, "run_times": {"this_property": ["The learned potential PET-OMat, first guess at the structure, which DFT may not use (14 atoms): 10 s on 4 vCPUs (AMD EPYC).", "The learned potential PET-OMat, screening and relaxations of candidate slabs, 3 runs (at most 112 atoms): from 61 s (1 face) to 2.6 min (8 faces) on 16 vCPUs, summing to 5.6 min.", "r²SCAN relaxation in a fixed cell, 7 runs (cell with vacuum): from 1.8 min (42 atoms, 15 k-points, 5 steps) to 5.0 min (56 atoms, 15 k-points, 5 steps) on 16 vCPUs (AMD EPYC), summing to 19 min.", "r²SCAN single point, 9 runs: from 1.9 min (42 atoms, 36 k-points, cell with vacuum) to 4.7 min (56 atoms, 28 k-points, cell with vacuum) on 16 vCPUs (AMD EPYC), summing to 25 min.", "r²SCAN single point, 2 runs (14 atoms): 3.0 min (490 k-points) and 3.3 min (504 k-points) on 4 vCPUs (AMD EPYC).", "Together these used 13 vCPU-hours.", "These runs were for 7 cuts of its faces together."]}}